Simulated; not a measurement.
{"formula": "Sc6MoO12", "space_group": "R-3", "property": "point defect", "of": {"defect": "Mo on Sc's site"}, "method": {"name": "DD-RSH-CAM supercell at one k-point, with the atoms held where r²SCAN left them after a search in PBEsol, and corrected for its size", "program": "VASP 6.6.1, with our DFT code for the band gap and the permittivities, and pydefect 0.10.1 for the correction"}, "notes": ["Charges from +3 to +1 were calculated, in a supercell of 114 atoms whose images lie 11.0 Å apart. There, at one mean-value k-point, away from Γ, VASP relaxed eleven defect structures with PBEsol, and then, with r²SCAN, the best at each charge that the defect held. A relaxation stops, often at its first step in the second functional, once it is predicted to gain under 4 meV more in the first or 8 meV in the second, and that gain is counted. One that runs out of steps may have up to 50 meV left. The size correction (after Kumagai and Oba) uses a static permittivity of 26 to 48 by axis.", "Where Mo has a partly filled d or f shell, its levels are less sure, since its structures and spins come from semilocal functionals, and a hybrid too can misplace such a shell.", "Each charge's spin was chosen at a k-point that splits degenerate levels, and in PBEsol unless another came close there, so a higher one may be the true one. Only the nearest neighbours are listed, so longer bonds may be left out.", "The remaining notes are on the crystal's structure and ground state.", "The gap in r²SCAN is typically 20 to 30% too narrow, by our tests."], "caution": "Some of these results are doubtful; see the notes after them.", "structure": {"cell": {"a": 9.228, "c": 8.729}, "sites": [["Sc", "18f", 0.0336, 0.2504, 0.6391], ["Mo", "3a", 0, 0, 0], ["O", "18f", 0.0251, 0.185, 0.8798], ["O", "18f", 0.0245, 0.217, 0.3946]], "relaxed_in": "r²SCAN", "starting_structure": "a calculated one from the Alexandria database"}, "values": {"host_band_gap_eV": 4.64, "stable_charges": [3, 2, 1, 0], "further_charges_may_be_stable": true, "transition_levels": [{"charges": "+3/+2", "above_valence_band_eV": 3.16, "below_conduction_band_eV": 1.49}, {"charges": "+2/+1", "above_valence_band_eV": 3.47, "below_conduction_band_eV": 1.18}, {"charges": "+1/0", "above_valence_band_eV": null, "below_conduction_band_eV": null}]}, "ground_state": {"method": "r²SCAN", "program": "our DFT code", "energy_above_hull_meV_per_atom": 9, "magnetic_order": "none"}, "notes_on_the_results": {"notes": ["VASP then ran DD-RSH-CAM on three of the defect's structures and on the perfect cell, with the atoms held. Those are the states that were stable in r²SCAN or might become so, with any other spin that lay lowest in PBEsol but that neither of the two could hold, and the hybrid hasn't tested any other charge. The valence-band top is the perfect cell's highest level, moved by r²SCAN's step from its k-point to the true top, and the gap of 4.6 eV is DD-RSH-CAM's by our DFT code. DD-RSH-CAM's share of exact exchange falls from 100% at short range to 20% at long range, which is the inverse of the crystal's electronic permittivity, and is half way between at 0.3 Å. Where a band edge is made of d levels whose shell isn't full, DD-RSH-CAM's gap can be far too wide: by 1 to 3 eV in the monoxides from MnO to NiO (Liu et al., 2020, J. Phys.: Condens. Matter 32, 015502). In our tests it is 0.7 eV too wide in TiO₂, whose shell is empty, and in LiCoO₂, whose cobalt has no moment, it is 6.5 eV where HSE06 gives 4.2.", "As the Fermi level rises through the gap, the defect's charge goes from +3 to +2, then +1, then 0. (+3/+2) lies 3.16 eV above the valence-band top and 1.49 eV below the conduction-band bottom. (+2/+1) lies 3.47 eV above the valence-band top and 1.18 eV below the conduction-band bottom. (+1/0) isn't settled: at a charge of 0, a further electron may well be held like the one before it, but this method can't show by how much. It isn't known whether the defect can turn negative.", "Counting from the valence-band top, the study from r²SCAN's energies, in HSE06's gap of 3.8 eV, has (+3/+2) at 2.87 eV; (+2/+1) at 3.02 eV; (+1/0) not settled. That puts (+3/+2) 0.93 eV and (+2/+1) 0.78 eV below HSE06's conduction-band bottom.", "At a charge of +3, it has 6 O at 1.86 to 2.06 Å, where Sc had 6 O at 2.03 to 2.21 Å. At a charge of +2, with one unpaired electron and 88% of the atoms' spin on one Mo, it has 6 O at 1.91 to 2.16 Å, where Sc had 6 O at 2.03 to 2.21 Å. At a charge of +1, with two unpaired electrons and 89% of the atoms' spin on one Mo, it has 6 O at 1.98 to 2.13 Å, where Sc had 6 O at 2.03 to 2.21 Å.", "At a charge of +3, DD-RSH-CAM leaves a force of 1.4 eV/Å, net of any in the perfect cell, on an atom, so that state might gain up to some tenths of an eV by relaxing."], "on_the_method": {"known_error": "This sort of defect wasn't checked systematically, but donors' levels deeper than 0.1 eV were 0.4 eV from measured ones on average, and anion vacancies' 0.2 eV."}}, "run_times": {"this_property": ["Our DFT code, r²SCAN DFPT permittivity and Born charges with their ground state (19 atoms, 81 k-points, further k-points of its own for the field's response): 10 s on 16 vCPUs (AMD EPYC).", "Our DFT code, RPA@r²SCAN dielectric matrix at one q-point with its ground state (19 atoms, 4 k-points, 895 empty bands, 150 eV screening cutoff): 16 s on 16 vCPUs (AMD EPYC).", "Our DFT code, DD-RSH-CAM single point (19 atoms, 54 k-points): 35 s on 16 vCPUs (AMD EPYC).", "Our DFT code, DD-RSH-CAM's screened stand-in single point with band energies (19 atoms, 54 k-points, bands at 6 k-points): 80 s on 16 vCPUs (AMD EPYC).", "Our DFT code, r²SCAN single point (19 atoms, 54 k-points): 12 s on 4 vCPUs (Intel Xeon 6975P-C).", "Our DFT code, HSE06 single point with band energies (19 atoms, 54 k-points, bands at 6 k-points): 1.7 min on 16 vCPUs (AMD EPYC).", "Our DFT code, r²SCAN single point with band energies (19 atoms, 100 k-points, bands at 4 k-points): 14 s on 4 vCPUs (Intel Xeon Platinum 8488C).", "Our DFT code, r²SCAN DFPT Γ-point phonons, permittivity and Born charges with their ground state (19 atoms, 81 k-points, further k-points of its own for the field's response): 41 s on 16 vCPUs (AMD EPYC).", "pydefect, finite-size charge corrections, 17 runs: 2 to 3 s each on 4 vCPUs, summing to 40 s.", "Its runs, timed or not, include those on the perfect crystal, and the semilocal search for the defect's structures."]}}